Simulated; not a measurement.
{"formula": "HfZrZn2Ga2", "space_group": "P-3m1", "property": "orbital make-up of the electronic states", "method": {"name": "r²SCAN, with Löwdin's projections of the states", "program": "our DFT code", "known_error": "In our tests on 61 crystals, our DFT code and VASP agreed within 0.05 eV on a centre and 1 point on a share nine times in ten, but another choice of orbitals often changes a share by 10 to 60% of itself, and typically moves a centre by 0.1 eV, or by 0.3 for an early metal's d and 0.7 for a metal's p."}, "notes": ["Our DFT code projects the states on free atoms' orbitals, made orthogonal by Löwdin's method, and our own script averages over energy, so counts and shares are approximate.", "A shell's centre is the mean energy of the middle 80% of its filled states, over all its element's atoms, and its marks are the means around their 10% and 90% points. Its count includes its share of the bonds, so a formally empty shell has one too.", "In our tests against measurement (in arXiv:1505.05245 and arXiv:2007.11150), r²SCAN put the d states of Zn and Cd 1.6 to 3.2 eV too high.", "Energies are from the Fermi level, and states are counted down to −17 eV. A shell may have gaps between its marks, so its centre is a mean and needn't be a level. Weight in a distant band can pull a mark far out, and the centre too.", "Densities of states are of both spins, and are converged to about 5%, except beside narrow peaks and in dips. Those at the Fermi level are averaged over about 0.1 eV, so beside a steep edge they take in its tail.", "The rest of the states lies in shells that aren't named, such as most elements' outer s, or in no orbital, as between the atoms. Most metals' empty p shells aren't projected on, so their neighbours' counts and shares take in part of that weight.", "These states are calculated without spin–orbit coupling, which would split Hf 5d."], "structure": {"cell": {"a": 4.253, "c": 6.442}, "sites": [["Hf", "1a", 0, 0, 0], ["Zr", "1b", 0, 0, 0.5], ["Zn", "2d", "1/3", "2/3", 0.2438], ["Ga", "2d", "1/3", "2/3", 0.7538]], "relaxed_in": "r²SCAN", "starting_structure": "a calculated one from the Open Quantum Materials Database"}, "values": {"filled_shells": {"Hf 5d": {"electrons_per_atom": 3.4, "centre_eV": -2.44, "lower_mark_eV": -6.9, "upper_mark_eV": -0.4}, "Zr 4d": {"electrons_per_atom": 3.3, "centre_eV": -2.15, "lower_mark_eV": -6.3, "upper_mark_eV": -0.4}, "Zn 3d": {"electrons_per_atom": 9.9, "centre_eV": -7.8, "lower_mark_eV": -8.2, "upper_mark_eV": -7.4}, "Ga 4s": {"electrons_per_atom": 1.2, "centre_eV": -7.38, "lower_mark_eV": -9.4, "upper_mark_eV": -3.8}, "Ga 4p": {"electrons_per_atom": 2.9, "centre_eV": -3.12, "lower_mark_eV": -7.0, "upper_mark_eV": -1.1}}, "states_at_the_fermi_level_per_eV_per_atom": 0.33, "mean_states_per_eV_per_atom_in_ranges_from_the_fermi_level": {"−1.5 to 0 eV": 0.48, "−0.3 to 0 eV": 0.36, "0 to 0.3 eV": 0.29, "0 to 1.5 eV": 0.35}, "shares_at_the_fermi_level_percent": {"Zr 4d": 39, "Hf 5d": 36, "Ga 4p": 12, "Zn 3d": 2, "Ga 4s": 1, "the rest": 10}, "states_at_the_fermi_level_per_eV_per_atom_of_its_element": {"Hf 5d": 0.73, "Zr 4d": 0.78, "Zn 3d": 0.016, "Ga 4s": 0.008, "Ga 4p": 0.12}}, "ground_state": {"method": "r²SCAN", "program": "our DFT code", "energy_above_hull_meV_per_atom": 13, "magnetic_order": "none"}, "notes_on_the_results": {"notes": ["Within 1.5 eV of the Fermi level the density of states, per eV and atom and averaged over about 0.1 eV, is highest (0.82) at the upper end of that range. Within 1.5 eV of the Fermi level it is lowest (0.22) at +0.45 eV."]}, "run_times": {"this_property": ["Our DFT code, r²SCAN single point with density of states (6 atoms, 600 k-points, 3,240-point k-mesh for the density of states): 12 s on 16 vCPUs (AMD EPYC)."]}}